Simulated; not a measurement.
{"formula": "SiO2", "space_group": "P4_12_12", "property": "band gap", "method": {"name": "HSE06, without phonons or spin–orbit coupling, but for the values that name the coupling", "program": "dft"}, "notes": ["The remaining notes are on the crystal's structure and ground state.", "A real form can lie above another if it is made at high pressure or temperature. DFT can also misrank two forms, as r²SCAN puts rutile above anatase, and hcp Co above bcc."], "caution": "The crystal's structure or ground state is in some doubt; see the notes after the results.", "structure": {"cell": {"a": 4.984, "c": 6.926}, "sites": [["Si", "4a", 0.1982, 0.1982, 0], ["O", "8b", 0.1081, 0.7616, 0.4309]], "relaxed_in": "r²SCAN", "starting_structure": "a measured one from the Crystallography Open Database"}, "values": {"band_gap_eV": 7.51, "gap_type": "direct", "valence_top_at": "Γ", "conduction_bottom_at": "Γ", "least_direct_gap_eV": 7.51, "band_gap_with_spin_orbit_eV": 7.51}, "measured": ["Measured on SiO2 (quartz, P3121): band gap 9.0 eV (approximate).", "Measured on SiO2 (amorphous, fused silica): band gap 9.0 eV (298 K).", "Measured on SiO2 (α-quartz, P3121): band gap 8.9 eV.", "Measured on SiO2 (P42/mnm): optical gap 8.75 eV (single crystal, 290 K, optical absorption threshold)."], "ground_state": {"method": "r²SCAN", "program": "dft", "energy_above_hull_meV_per_atom": 7, "band_gap_eV": 6.34, "magnetic_order": "none"}, "notes_on_the_results": {"notes": ["Spin–orbit coupling doesn't change the gap in r²SCAN on this structure, and so is taken not to change HSE06's.", "The remaining notes are on the crystal's structure and ground state.", "The crystal lies 7 meV per atom above another structure of this formula, a measured one (COD 9005017) in space group P3_221."], "on_the_method": {"known_error": "In our tests on 19 crystals other than halides to which it gave over 6 eV, HSE06 missed the measured gap, mostly an edge of absorption, by 0.65 eV on average, and was usually too narrow."}}, "run_times": {"this_property": ["HSE06 single point (12 atoms, 32 k-points): 9 s on 16 vCPUs (AMD EPYC).", "r²SCAN+SOC single point with band energies (12 atoms, 64 k-points, with a search for the band edges over many further k-points): 22 s on 16 vCPUs (AMD EPYC).", "Together these used 8.3 vCPU-minutes.", "Of these, the runs added for a study of the band edges with spin–orbit coupling (methods run: r²SCAN+SOC) used 5.9 vCPU-minutes.", "A calculation may also rest on runs that weren't added for it."]}}